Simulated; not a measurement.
{"step": "CH3CN* → CH2CN* + H*", "face": "CoSi₂(111)", "about": "Part of a network of reactions for the thermal atomic layer deposition of CoSi2 on itself. The slab was cut from the crystal at rev-vdW-DF2's lattice (a = 5.349 Å), and is 10.7 Å thick, with its lowest 50% of atoms held and Si outermost. In rev-vdW-DF2 it had the lowest surface energy of 18 endings of 9 low-index faces that aren't polar, each in its smallest cell, at chemical potentials midway between those of the film's equilibria with its two neighbouring solids. In rev-vdW-DF2's tests of this slab with Cl, CO and an adatom, a finer k-mesh than the energies' moved an energy of adsorption by up to 0.02 eV (1.6%), a wider cell (where the site was the same) by 0.01 eV (1.2%), and more held layers by 0.09 eV (7.5%), where the percentages are of those energies' mean size.", "method": "Plane-wave PAW DFT in our DFT code. rev-vdW-DF2 made the structures and vibrations, from starts that learned potentials proposed, and r²SCAN+rVV10, optB88-vdW and RPBE are single points on those structures. optB88-vdW is close kin to rev-vdW-DF2, so their agreement shows little, and RPBE has no dispersion, so it binds large fragments too weakly. A star marks what is adsorbed. Each fragment is alone in its cell on a clean face, where a film that grows is crowded and rough. Energies are electronic, with no zero-point energy unless they say so. The slab is Co36Si72, with its lowest 54 atoms held, in a cell of 1.12 nm² by 30 Å, with a dipole correction. Its k-mesh is 2×2 shifted for structures and 3×3 shifted for energies, which are extrapolated from a Gaussian smearing of 0.2 eV. Each energy had a search for lower electronic states. rev-vdW-DF2's also tested for a magnet, and the other methods have spin only where it found one. Wavenumbers are with the slab held still, so by the reduced mass the stretch of a bond to one of its atoms is too low, by up to about half where that atom is much the lighter. Reactants and products are each at their lowest found, and apart, from runs that aren't among those timed here. Free molecules and solids were relaxed in rev-vdW-DF2 too, in cells and meshes of their own, and each method has one cutoff for them and the slab. Atoms count as bonded within 1.22 times the sum of their covalent radii plus 0.1 Å, and hollows of different stacking aren't told apart.", "search": "The learned potential PET-MAD began 18 scans and 40 guesses with the bonds half made, and refined the lowest, which it also tried at 24 other places. Another learned potential climbed from 32 copies of the lowest tops. DFT tried 3 of the lowest paths, and a lower one may exist. Moves between sites and conformers are taken to be faster than the step. One calculator jumped between all these structures, which is the likely cause of any warning on its trajectory's energy.", "known_errors": ["Against 15 barriers of small molecules on Ru, Rh, Ir and NiAl, derived from measurements (three are those of functionals that match molecular beams, one of them RPBE), the mean absolute error was 0.41 eV (46% of the mean size) in rev-vdW-DF2, 0.50 (55%) in r²SCAN+rVV10, 0.35 (39%) in optB88-vdW and 0.16 (18%) in RPBE. On average rev-vdW-DF2 put the 7 from the gas 0.56 eV (77%) too low, the 5 splittings on the surface 0.29 eV (31%) too low and the 3 recombinations 0.28 eV (22%) too high. In rev-vdW-DF2, 29 differences between them of over 0.2 eV (0.87 on average) were 58% off, and 86% had the right sign. So rev-vdW-DF2 missed our pass mark (0.2 eV and 25%, with differences under 50% off and 85% right in sign). RPBE met it. Trends between faces are barely tested. No measured case had a halogen, a precursor or a large ligand, or was on Mo or a silicide.", "A random 162 steps were searched again on PET-MAD alone, about three times as hard and from another seed. In rev-vdW-DF2 its top was over 0.1 eV lower (about 14% of a typical barrier) in 24, and that much higher in 11. Only 10 of the lower ones were converged saddles that lead to the products, and those were at most 0.5 eV lower.", "As a test of the program alone, VASP made r²SCAN+rVV10 single points on the same structures for 1099 steps of smaller fragments without spin. Its barriers differed from our DFT code's by a mean 0.004 eV (0.6% of their mean size), and by at most 0.03."], "outcome": "The top is a saddle that was converged on DFT's forces, with a negative curvature along its mode. DFT relaxations from its two sides gave the structures before and after it. Those could stop at 0.05 eV/Å, so either may be a shelf and no true minimum.", "top_above_the_reactants_eV": {"rev-vdW-DF2": 1.47, "r²SCAN+rVV10": 1.55, "optB88-vdW": 1.47, "RPBE": 1.59, "range": "0.12 eV, 8% of their mean size (0.08 eV without RPBE)"}, "top_above_the_free_molecule_eV": {"rev-vdW-DF2": 0.22, "r²SCAN+rVV10": 0.04, "optB88-vdW": 0.29, "RPBE": 1.19, "range": "1.15 eV, 264% of their mean size (0.25 eV without RPBE)", "signs": "agree"}, "reaction_energy_eV": {"rev-vdW-DF2": 0.53, "r²SCAN+rVV10": 0.37, "optB88-vdW": 0.6, "RPBE": 0.57, "range": "0.23 eV, 44% of their mean size (0.23 eV without RPBE)", "signs": "agree"}, "rates": {"about": "By transition-state theory, at kT/h over the highest in free energy of the top and the two sides, with no tunnelling, diffusion or count of equivalent paths. Where two fragments meet, a constant is per site, and is to be multiplied by both coverages. The adsorbate's atoms vibrate harmonically on a rigid slab, with imaginary modes and those under 50 cm⁻¹ raised to that, which understates the entropy of what is loosely bound.", "°C": [200, 300, 400], "forward": {"rev-vdW-DF2_zero_point_change_to_the_top_eV": -0.18, "rev-vdW-DF2_prefactor_over_the_top_at_300_°C_per_s": "4.0e+12", "log10_rate_constant_per_s": {"rev-vdW-DF2": [-1.2, 1.2, 3.0], "r²SCAN+rVV10": [-2.1, 0.5, 2.4], "optB88-vdW": [-1.2, 1.2, 3.0], "RPBE": [-2.5, 0.2, 2.1], "range": [1.3, 1.0, 0.9], "range_without_RPBE": [0.9, 0.7, 0.6]}}, "backward": {"rev-vdW-DF2_zero_point_change_to_the_top_eV": -0.05, "rev-vdW-DF2_prefactor_over_the_top_at_300_°C_per_s": "9.3e+12", "log10_rate_constant_per_s": {"rev-vdW-DF2": [3.5, 5.2, 6.4], "r²SCAN+rVV10": [0.9, 3.1, 4.6], "optB88-vdW": [4.2, 5.8, 6.9], "RPBE": [2.5, 4.4, 5.7], "range": [3.3, 2.7, 2.3], "range_without_RPBE": [3.3, 2.7, 2.3]}}, "from_the_gas": {"about": "Of an ideal gas that is trapped at every collision, and then either leaves or takes this step, on 15 sites a nm².", "collisions_per_site_and_s_at_10_Pa": [13000.0, 11000.0, 11000.0], "log10_chance_per_collision": {"rev-vdW-DF2": [-5.8, -5.5, -5.3], "r²SCAN+rVV10": [-3.9, -4.0, -4.0], "optB88-vdW": [-6.5, -6.1, -5.8], "RPBE": [-16.1, -14.0, -12.5], "range": [12.2, 10.0, 8.5], "range_without_RPBE": [2.6, 2.1, 1.8]}}}, "in_rev-vdW-DF2": {"apart": {"CH3CN*": "C to 1 Co and 1 Si; N to 1 Co and 1 Si", "CH2CN*": "C to 1 Si; C to 1 Co and 1 Si; N to 1 Co and 1 Si", "H*": "H to 1 Co and 1 Si"}, "along_the_path": {"before": {"eV_against_the_top_on_the_structures_mesh": -1.46, "parting_C1–H3_Å": 1.1, "bonded": "C to 1 Co and 1 Si; N to 1 Co and 1 Si"}, "top": {"eV_against_the_top_on_the_structures_mesh": 0.0, "parting_C1–H3_Å": 1.9, "bonded": "H to 1 Si; C to 1 Co and 1 Si; N to 1 Co and 1 Si"}, "after": {"eV_against_the_top_on_the_structures_mesh": -0.66, "parting_C1–H3_Å": 3.45, "bonded": "C to 1 Si; H to 1 Si; C to 1 Co and 1 Si; N to 1 Co and 1 Si"}}, "at_the_top": {"bonds_to_the_slab_Å": {"H3–Si(s)": [1.58], "C5–Si(s)": [2.06], "C5–Co(s)": [2.08], "N6–Si(s)": [1.72], "N6–Co(s)": [2.02]}, "own_bonds_Å": {"C1–H2": 1.09, "C1–H4": 1.09, "C1–C5": 1.4, "C5–N6": 1.33}, "bader_charge_e": -1.88, "bader_charges_e": {"C1": -0.04, "H2": 0.07, "H3": -0.45, "H4": 0.06, "C5": 0.01, "N6": -1.52}, "work_function_eV": {"clean": 5.15, "with_it": 4.81}, "d_band_centre_of_the_bonded_atoms_when_clean_eV": -1.26, "largest_move_of_a_slab_atom_Å": 0.16, "wavenumbers_cm-1": "635i 169 214 238 313 370 433 504 574 718 842 1014 1102 1369 1419 1542 3040 3139", "structure_Å": "C1 0.00 0.00 2.36; H2 0.56 0.14 3.29; H3 0.72 1.59 1.59; H4 -1.06 0.25 2.36; C5 0.53 -0.82 1.36; N6 1.83 -0.99 1.16; Si(s) 1.04 1.83 0.06; Co(s) 1.05 -0.44 -0.61; Si(s) -0.88 -1.63 0.09; Si(s) 3.02 -1.66 0.11"}}, "notes": ["No barrier was sought between the gas and its adsorbed state."], "run_times": ["a search for a fragment's poses with the learned potential PET-MAD (114 atoms): 736 s on 16 vCPUs (AMD EPYC).", "a search for a step's saddles with the learned potential PET-MAD (114 atoms): 1,163 s on 16 vCPUs (AMD EPYC).", "rev-vdW-DF2 search for a saddle and its ends in our DFT code, with the learned potential PET-MAD choosing the steps (114 atoms): 1,223 s on 16 vCPUs (AMD EPYC).", "rev-vdW-DF2 relaxation of a slab in our DFT code (108 atoms): 32 s on 16 vCPUs (AMD EPYC).", "rev-vdW-DF2 single point on a slab in our DFT code, with a search for lower electronic states, 3 runs (108 to 114 atoms): 27 to 514 s each on 16 vCPUs (AMD EPYC, Intel Xeon).", "r²SCAN+rVV10 single point on a slab in our DFT code, with a search for lower electronic states, 2 runs (108 to 114 atoms): 159 to 195 s each on 16 vCPUs (AMD EPYC).", "optB88-vdW single point on a slab in our DFT code, with a search for lower electronic states, 2 runs (108 to 114 atoms): 43 to 54 s each on 16 vCPUs (AMD EPYC).", "RPBE single point on a slab in our DFT code, with a search for lower electronic states, 2 runs (108 to 114 atoms): 38 to 57 s each on 16 vCPUs (AMD EPYC).", "searches for saddles and their ends with a learned potential, and not DFT (114 atoms): 21 s on one shared H100.", "rev-vdW-DF2 force constants of an adsorbate by finite differences in our DFT code (114 atoms): 737 s on 16 vCPUs (AMD EPYC)."]}